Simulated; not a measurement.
{"formula": "NbVWMo2", "space_group": "P2_1/m", "property": "optical response and colour of a metal", "method": {"name": "r²SCAN", "program": "dft", "known_error": "In our tests on 21 metals, its reflectance near 633 nm missed the measured one by 4 percentage points in the median, but by 19 to 28 in copper, TiN and AuAl₂, and in an earlier test by 38 in VN."}, "notes": ["The spectrum is that of independent particles, without local fields or spin–orbit coupling. The free electrons' damping isn't calculated, but taken as 0.1 eV. The transitions between bands are smeared by 0.1 eV, and their lifetimes, which would smooth peaks and dips, are left out.", "A reflectance is a flat surface's at normal incidence, and the colour is that of its mirror reflection in daylight. They and ε are means over polarisations. The film is free-standing and has that mean ε, and the sunlight is AM1.5G. The sphere is far smaller than the wavelength, and a value for a range is a mean over photon energy.", "The lowest plasmon is taken as the first energy at which ε₁ rises through zero with an ε₂ under 2, or under 5 if that zero is sharp. The strongest peak of energy loss can lie far higher. Over 8 eV ε₁ often grazes zero, so the plasmon can be many eV wide, and another zero could have counted. Its energy hasn't been tested against measurement."], "values": {"unscreened_plasma_energy_of_free_electrons_eV": 6.61, "least_unscreened_plasma_energy_over_polarisations_eV": 5.98, "polarisation_of_plasmon_and_onset": "in the direction in which the crystal conducts best", "lowest_plasmon_eV": 10.91, "interband_onset_eV": null, "reflectance_percent": {"450 nm": 58, "550 nm": 58, "633 nm": 60, "650 nm": 61}, "permittivity_at_633_nm": {"ε1": -2.4, "ε2": 27}, "interband_ε2": {"0.5 eV": 65, "0.75 eV": 45, "1 eV": 39, "1.25 eV": 37, "1.5 eV": 31, "2 eV": 27, "3 eV": 20, "5 eV": 19}, "plasmonic_quality_−ε1/ε2_at_633_nm": 0.09, "colour_CIELAB": {"L*": 81, "a*": 0, "b*": 1, "C*": 1}, "sunlight_absorbed_by_an_opaque_piece_percent": 33, "daylight_through_a_10_nm_film_percent": 16, "width_of_hyperbolic_range_eV": 0.0, "absorption_of_a_small_sphere_in_water_um2_per_um3": {"400 to 700 nm": 11, "700 to 1350 nm": 3.8}, "mean_interband_ε2_from_800_to_2500_nm": 41}, "structure": {"cell": {"a": 5.225, "b": 4.468, "c": 6.84, "beta": 101.78}, "sites": [["Nb", "2e", 0.0469, 0.25, 0.349], ["V", "2e", 0.2565, 0.25, 0.7551], ["W", "2e", 0.6445, 0.25, 0.5502], ["Mo", "2e", 0.4521, 0.25, 0.1467], ["Mo", "2e", 0.8475, 0.25, 0.9493]], "relaxed_in": "r²SCAN", "starting_structure": "a calculated one from the Alexandria database"}, "ground_state": {"method": "r²SCAN", "program": "dft", "energy_above_hull_meV_per_atom": 48, "magnetic_order": "none"}, "notes_on_the_results": {"notes": ["The free electrons' plasma energy is 6.61 eV (7.0 at 41° from c, 6.8 along b and 6.0 at 30° from a). The plasmon is given for light polarised in the direction in which the crystal conducts best. That polarisation's ε₁ first rises through zero at 3.09 eV, but with an ε₂ of 20 that is too damped to count as a plasmon. The lowest zero that is sharp, or has little loss, is the plasmon at 10.91 eV.", "For light polarised in the direction in which the crystal conducts best, the ε₂ of the transitions between bands is already over 1 at 0.3 eV, the lowest energy that is looked at, so no onset is given. A clear window, in which it stays under 1 just above the plasmon, is looked for only where the plasmon lies under 5 eV.", "The absorption of a small sphere of it in water has no strong, clear peak between 0.5 and 5 eV, but rises to 25 μm² per μm³ by 5 eV. The sphere's plasmon needs ε₁ near −3.5 and a small ε₂.", "From 3.79 eV to 4.02 eV, ε₁ is negative for one polarisation and positive for another, and that is the widest of several such stretches. But to count as hyperbolic it has to be larger in size than ε₂ in both, and no such range is 0.05 eV wide. Within that stretch it comes nearest at 3.95 eV, where ε is −0.70 + 22i at 15° from a and 0.76 + 22i at 27° from c."]}, "run_times": {"this_property": ["r²SCAN single point with independent-particle optics (10 atoms, 420 k-points, 210-point k-mesh for the optics, 168 bands, k·p interpolation between the k-points): 58 s on 16 vCPUs (AMD EPYC)."]}}